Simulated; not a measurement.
{"material": "amorphous SiO₂/largely crystalline HfO₂ with an oxide layer of 75% P and 25% Po", "family": "dipole layers between amorphous silica and largely crystalline hafnia", "design": {"dopant": "P", "codopant": "Po", "share": 25}, "added_cations_1e14_per_cm2": {"P": 5.44, "Po": 1.81}, "method": "Learned potentials made this structure. NEP89 quenched the two films, and PET-MAD relaxed them, and then, with every mass set to 25 u, melted the middle of the stack at 5000 K, held it at 3200 K for 4.5 ps, cooled it to 1400 K in 9 ps and then to 100 K, and relaxed it. r²SCAN at 500 eV (PAW, Γ point, dipole correction) then relaxed it for up to 12 steps, towards 0.12 eV/Å. Atoms tagged 0 stayed where the potentials put them, and those tagged 2 moved as one body. The undoped stacks' and crystalline oxides' values were calculated beforehand in the DFT code, with the same PAW files. A threshold shift is the vacuum step of a blank, which is the same stack with a layer of HfO₂, less this stack's. In trials with P alone, no chain of bonds joined the silica to the hafnia in 3 of 16 cells. The shift of such a cell is that of two separate faces with the oxide between them, and not of a bonded gate stack.", "check_against_measurements": "This method missed its check: for six elements, differences between mean shifts were 0.32 V off, where 0.25 was allowed and predicting no change gives 0.44. That supports a large change's direction, and not its size. The other quantities are unchecked. No measured shift was compared for P. No measured shift was compared for Po.", "limits": "There is no silicon channel, gate metal or fixed charge, and the layer was put at the interface by hand. The potentials have no explicit long-range electrostatics. PET-MAD's energies favour large dipoles more than r²SCAN's do, so it probably exaggerates differences between layers. The slab's free faces can set its gap. The melt's height is fixed by an assumed volume for each oxide, which the added thickness mostly repeats.", "note": "This is one small glass. Its step scatters from glass to glass by 0.6 to 1.2 V, depending on the layer, so only the mean of many is a prediction. A state's shares are as the DFT code divides it among the atoms, and another division would give other shares.", "zero_of_the_shifts": "The blank only adds HfO₂ to HfO₂, which should shift nothing, yet its vacuum step lies 0.26 ± 0.05 V from that of the stack with no layer, for an unknown cause. So the zero of these shifts is unsure by about that much, and those from the blank were mostly more negative than the measured ones.", "threshold_shift_of_all_cells_V": {"mean": -1.216, "standard_error": 0.086, "cells": 121, "mean_from_the_stack_with_no_layer": -0.967}, "r2SCAN": {"vacuum_step_hafnia_less_silica_eV": 0.568, "slab_gap_eV": 3.021, "highest_filled_state_shares": {"O": 0.96, "Si": 0.0, "Hf": 0.04, "P": 0.0, "Po": 0.0}, "lowest_empty_state_shares": {"O": 0.48, "Si": 0.02, "Hf": 0.09, "P": 0.01, "Po": 0.39}, "threshold_shift_V": -2.492, "largest_force_left_eV_per_angstrom": 0.074, "dopants": {"P": {"effective_coordination_number": 3.95, "oxygen_bond_angstrom": 1.542, "share_of_its_oxygens_on_Si": 0.0, "share_of_its_oxygens_on_Hf": 0.78}, "Po": {"effective_coordination_number": 3.98, "oxygen_bond_angstrom": 2.104, "share_of_its_oxygens_on_Si": 0.0, "share_of_its_oxygens_on_Hf": 0.56}}, "Si_O_Si_bridges": 48, "oxygens_on_one_Si": 0, "O_O_bonds": 0}, "structure_from_the_learned_potentials": {"cell_angstrom": [10.5, 10.5, 30.0], "elements": "O O O O O Si O Si O O O O Si O Si O Si O Si O O O O Si O Si Si Si O Si O O O Si O Si Si O Si Si O O Si O O Si O Si O O O O O O O Si Si O O O O Si O O O O O O Si O O Si O O O O Hf O Hf Hf Hf Hf O O O O O O O Hf O O O O O O Hf O Hf Hf O O O O O O Hf O O O O Hf O Hf O O O Hf O Hf O O O O Hf O O O O O Hf Hf Hf O O Hf Hf O O Hf O Hf Hf Hf P O O P O O Po O O P P O O O O O O O O O O O O P P O Po", "tags": "111010001010100110011111111010010001111111010010001100111010000001000010112111222221212221211121221211112122112121212222221122122212111112112112111111111111111111111111111", "positions_angstrom": [[3.944, 1.954, 10.075], [2.6, 7.85, 9.926], [5.744, 5.565, 11.46], [7.817, 4.798, 7.911], [0.067, 4.003, 12.04], [1.522, 1.25, 6.16], [5.402, 3.393, 7.654], [4.64, 0.647, 6.292], [6.426, 9.943, 12.842], [2.52, 8.545, 5.34], [4.036, 4.708, 9.681], [1.077, 5.396, 6.641], [4.344, 0.564, 9.327], [9.558, 6.74, 7.872], [8.636, 4.002, 6.755], [9.481, 0.901, 9.106], [2.91, 7.773, 11.522], [3.071, 0.876, 6.046], [10.462, 2.067, 8.514], [4.118, 8.749, 12.063], [1.624, 8.31, 12.403], [7.552, 6.603, 9.765], [4.262, 0.93, 12.475], [9.757, 5.262, 11.425], [10.029, 1.349, 11.614], [0.046, 8.337, 11.942], [5.06, 10.092, 11.953], [1.106, 8.886, 6.058], [8.234, 5.308, 12.025], [4.436, 5.568, 5.659], [0.708, 10.421, 5.598], [0.656, 2.81, 9.771], [4.964, 9.688, 5.658], [10.241, 6.297, 6.453], [1.336, 2.779, 5.555], [7.758, 9.184, 12.228], [4.248, 5.043, 11.242], [8.085, 10.122, 10.942], [3.578, 2.177, 11.653], [9.545, 0.189, 10.559], [3.227, 6.195, 11.732], [9.625, 5.03, 9.834], [2.011, 4.146, 6.187], [0.022, 9.371, 10.666], [1.316, 8.785, 7.684], [4.153, 4.334, 8.139], [1.994, 2.167, 11.955], [5.995, 3.208, 6.13], [0.04, 7.7, 5.675], [4.352, 5.691, 7.28], [10.338, 6.752, 11.639], [0.834, 0.392, 16.931], [7.597, 3.036, 6.024], [9.241, 5.176, 5.786], [2.959, 10.251, 9.182], [0.553, 2.587, 11.369], [7.139, 6.302, 11.311], [9.753, 3.099, 7.496], [7.107, 7.732, 11.999], [5.626, 4.54, 5.265], [3.855, 8.33, 7.579], [4.02, 8.399, 5.95], [4.667, 7.1, 5.213], [5.421, 1.825, 5.526], [1.115, 1.322, 7.706], [5.34, 10.292, 10.362], [2.792, 3.655, 7.54], [5.012, 0.698, 7.876], [2.661, 8.774, 8.602], [3.067, 4.83, 5.145], [4.116, 3.65, 12.076], [8.626, 5.834, 8.841], [8.44, 4.68, 15.905], [0.033, 1.262, 19.424], [2.242, 2.08, 24.853], [7.751, 8.768, 18.732], [3.991, 10.467, 20.525], [5.81, 0.442, 21.241], [7.491, 8.478, 24.426], [2.24, 5.892, 23.331], [0.491, 8.479, 24.429], [0.491, 3.228, 24.428], [7.491, 7.005, 23.038], [9.243, 5.571, 21.257], [0.49, 9.73, 22.844], [4.263, 4.438, 19.295], [0.492, 1.756, 23.039], [5.742, 7.333, 24.852], [0.492, 4.479, 22.846], [2.635, 4.494, 17.568], [9.239, 9.772, 24.8], [3.432, 6.763, 14.423], [3.764, 8.422, 20.113], [2.419, 8.34, 16.824], [9.24, 2.08, 24.852], [10.255, 8.583, 16.813], [3.992, 8.478, 24.43], [7.49, 1.755, 23.038], [4.121, 8.838, 18.004], [5.74, 5.891, 23.33], [6.64, 8.156, 20.709], [1.048, 5.604, 16.672], [5.703, 5.834, 21.191], [0.623, 8.359, 19.639], [2.24, 7.331, 24.855], [2.142, 5.762, 21.149], [5.74, 0.642, 23.328], [9.241, 7.331, 24.854], [2.755, 6.401, 18.576], [10.446, 5.665, 18.853], [3.989, 4.478, 22.847], [0.557, 9.982, 20.647], [7.49, 9.729, 22.843], [3.877, 6.37, 20.313], [3.989, 9.728, 22.845], [3.984, 2.047, 20.009], [2.238, 9.773, 24.803], [2.24, 0.643, 23.329], [0.491, 7.006, 23.039], [9.241, 0.643, 23.327], [5.741, 2.082, 24.853], [5.74, 4.523, 24.805], [9.224, 10.38, 21.235], [1.626, 3.506, 19.329], [7.491, 3.227, 24.429], [3.991, 1.756, 23.04], [2.181, 0.461, 21.268], [3.99, 7.004, 23.042], [7.488, 4.478, 22.845], [2.238, 4.522, 24.806], [7.412, 4.846, 20.777], [9.241, 5.892, 23.33], [7.407, 10.047, 20.497], [1.094, 3.151, 16.898], [7.57, 6.223, 19.252], [1.825, 1.654, 18.221], [0.907, 7.259, 17.976], [9.24, 4.521, 24.802], [3.443, 2.477, 17.325], [9.974, 4.25, 17.163], [5.741, 9.773, 24.802], [5.253, 1.424, 16.962], [0.458, 4.65, 20.586], [3.991, 3.227, 24.43], [4.564, 6.356, 15.408], [4.832, 7.762, 16.091], [4.06, 5.284, 16.369], [8.426, 1.296, 15.863], [5.526, 7.379, 18.596], [5.83, 2.7, 18.381], [3.097, 8.929, 14.992], [8.022, 1.302, 19.487], [6.113, 3.285, 20.68], [9.247, 2.148, 19.751], [0.135, 9.862, 16.082], [9.186, 2.208, 16.77], [5.69, 2.885, 15.593], [9.45, 2.799, 21.122], [5.257, 10.349, 18.684], [7.139, 0.736, 16.458], [9.174, 3.482, 18.928], [9.301, 0.006, 15.496], [8.155, 2.002, 14.512], [0.983, 9.571, 14.82], [9.263, 8.857, 12.861], [5.83, 5.858, 14.714], [4.129, 10.282, 16.311], [6.909, 7.605, 19.28], [5.022, 3.094, 19.623], [2.673, 10.393, 18.825], [7.067, 3.936, 14.611]]}, "structure_after_r2SCAN": {"cell_angstrom": [10.5, 10.5, 30.0], "elements": "O O O O O Si O Si O O O O Si O Si O Si O Si O O O O Si O Si Si Si O Si O O O Si O Si Si O Si Si O O Si O O Si O Si O O O O O O O Si Si O O O O Si O O O O O O Si O O Si O O O O Hf O Hf Hf Hf Hf O O O O O O O Hf O O O O O O Hf O Hf Hf O O O O O O Hf O O O O Hf O Hf O O O Hf O Hf O O O O Hf O O O O O Hf Hf Hf O O Hf Hf O O Hf O Hf Hf Hf P O O P O O Po O O P P O O O O O O O O O O O O P P O Po", "tags": "111010001010100110011111111010010001111111010010001100111010000001000010112111222221212221211121221211112122112121212222221122122212111112112112111111111111111111111111111", "positions_angstrom": [[3.928, 1.973, 10.061], [2.598, 7.881, 9.949], [5.751, 5.567, 11.426], [7.817, 4.798, 7.911], [0.063, 4.033, 12.029], [1.522, 1.25, 6.16], [5.402, 3.393, 7.654], [4.64, 0.647, 6.292], [6.408, 9.982, 12.843], [2.52, 8.545, 5.34], [4.011, 4.734, 9.674], [1.077, 5.396, 6.641], [4.335, 0.575, 9.329], [9.558, 6.74, 7.872], [8.636, 4.002, 6.755], [9.466, 0.918, 9.1], [2.889, 7.817, 11.563], [3.071, 0.876, 6.046], [10.462, 2.067, 8.514], [4.079, 8.806, 12.092], [1.581, 8.361, 12.406], [7.558, 6.624, 9.746], [4.246, 0.975, 12.47], [9.748, 5.291, 11.423], [10.004, 1.383, 11.61], [0.016, 8.36, 11.92], [5.036, 10.127, 11.97], [1.106, 8.886, 6.058], [8.234, 5.38, 12.03], [4.436, 5.568, 5.659], [0.708, 10.421, 5.598], [0.653, 2.816, 9.765], [4.964, 9.688, 5.658], [10.241, 6.297, 6.453], [1.336, 2.779, 5.555], [7.72, 9.214, 12.217], [4.239, 5.079, 11.236], [8.059, 10.162, 10.941], [3.563, 2.208, 11.642], [9.52, 0.222, 10.561], [3.247, 6.243, 11.754], [9.601, 5.019, 9.837], [2.011, 4.146, 6.187], [-0.005, 9.405, 10.652], [1.316, 8.785, 7.684], [4.153, 4.334, 8.139], [1.98, 2.183, 11.941], [5.995, 3.208, 6.13], [0.04, 7.7, 5.675], [4.352, 5.691, 7.28], [10.349, 6.782, 11.573], [0.505, 0.65, 16.945], [7.597, 3.036, 6.024], [9.241, 5.176, 5.786], [2.954, 10.263, 9.156], [0.538, 2.614, 11.368], [7.131, 6.337, 11.292], [9.753, 3.099, 7.496], [7.041, 7.782, 11.942], [5.626, 4.54, 5.265], [3.855, 8.33, 7.579], [4.02, 8.399, 5.95], [4.667, 7.1, 5.213], [5.421, 1.825, 5.526], [1.115, 1.322, 7.706], [5.318, 10.307, 10.372], [2.792, 3.655, 7.54], [5.012, 0.698, 7.876], [2.661, 8.774, 8.602], [3.067, 4.83, 5.145], [4.095, 3.684, 12.058], [8.626, 5.834, 8.841], [8.024, 4.94, 16.036], [-0.34, 1.506, 19.479], [1.928, 2.376, 24.982], [7.417, 9.089, 18.887], [3.658, 10.769, 20.646], [5.481, 0.718, 21.356], [7.178, 8.774, 24.556], [1.926, 6.187, 23.46], [0.178, 8.775, 24.558], [0.178, 3.523, 24.558], [7.178, 7.301, 23.168], [8.944, 5.857, 21.37], [0.177, 10.025, 22.973], [3.937, 4.732, 19.394], [0.178, 2.052, 23.168], [5.429, 7.629, 24.982], [0.178, 4.775, 22.975], [2.263, 4.762, 17.698], [8.926, 10.068, 24.929], [3.056, 7.034, 14.495], [3.432, 8.718, 20.204], [2.06, 8.592, 16.944], [8.927, 2.376, 24.981], [9.898, 8.845, 16.911], [3.678, 8.774, 24.559], [7.177, 2.051, 23.167], [3.775, 9.122, 18.12], [5.427, 6.187, 23.46], [6.275, 8.447, 20.841], [0.66, 5.882, 16.769], [5.372, 6.124, 21.309], [0.289, 8.632, 19.76], [1.927, 7.627, 24.984], [1.825, 6.043, 21.271], [5.427, 0.938, 23.457], [8.928, 7.627, 24.983], [2.39, 6.669, 18.697], [10.116, 5.882, 18.971], [3.676, 4.773, 22.976], [0.242, 10.254, 20.78], [7.177, 10.024, 22.972], [3.551, 6.651, 20.442], [3.676, 10.024, 22.974], [3.695, 2.342, 20.122], [1.925, 10.069, 24.932], [1.927, 0.938, 23.458], [0.178, 7.302, 23.169], [8.928, 0.939, 23.456], [5.428, 2.378, 24.982], [5.427, 4.819, 24.934], [8.932, 10.695, 21.371], [1.292, 3.755, 19.442], [7.178, 3.523, 24.558], [3.678, 2.051, 23.169], [1.852, 0.765, 21.379], [3.677, 7.3, 23.172], [7.175, 4.774, 22.975], [1.925, 4.818, 24.935], [7.094, 5.166, 20.908], [8.928, 6.188, 23.459], [7.101, 10.322, 20.699], [0.732, 3.428, 17.015], [7.237, 6.544, 19.377], [1.447, 1.91, 18.308], [0.544, 7.501, 18.114], [8.927, 4.817, 24.931], [3.082, 2.723, 17.434], [9.605, 4.514, 17.268], [5.428, 10.069, 24.931], [4.886, 1.672, 17.082], [0.151, 4.901, 20.751], [3.678, 3.523, 24.559], [4.179, 6.605, 15.487], [4.47, 7.99, 16.182], [3.655, 5.539, 16.44], [8.061, 1.539, 15.911], [5.204, 7.694, 18.698], [5.488, 2.995, 18.448], [2.723, 9.165, 15.134], [7.663, 1.581, 19.676], [5.825, 3.602, 20.739], [8.905, 2.422, 19.843], [-0.222, 10.1, 16.145], [8.85, 2.45, 16.793], [5.319, 3.146, 15.692], [9.21, 3.104, 21.184], [4.885, 10.659, 18.734], [6.784, 0.984, 16.528], [8.757, 3.712, 18.979], [8.943, 0.237, 15.541], [7.773, 2.235, 14.559], [0.624, 9.76, 14.886], [9.219, 8.846, 12.83], [5.422, 6.072, 14.769], [3.757, 10.544, 16.365], [6.568, 7.923, 19.412], [4.714, 3.394, 19.709], [2.317, 10.677, 18.93], [6.693, 4.182, 14.742]]}, "run_times": ["melt and quench of 2 cells with the learned potential PET-MAD, 64 runs (171 atoms): 2,550 to 6,141 s each on 4 vCPUs (AMD EPYC, Intel Xeon).", "r²SCAN relaxation, 126 runs (171 atoms): 370 to 3,231 s each on 16 vCPUs (AMD EPYC, Intel Xeon).", "HSE06 single point, 4 runs (171 atoms): 713 to 1,000 s each on 16 vCPUs (AMD EPYC)."]}